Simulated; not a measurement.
{"formula": "SrEuCu2S2F2", "space_group": "P4mm", "property": "effective masses", "method": {"name": "r²SCAN without spin–orbit coupling or phonons, as the bare bands' conductivity masses, averaged over each edge's carriers at 300 K", "program": "The DFT code and BoltzTraP2 26.3.1", "known_error": "We have no test on magnets or on bands as narrow as its holes', whose masses depend strongly on the functional, and whose real carriers often hop as small polarons."}, "notes": ["A carrier's mass is the harmonic mean over directions.", "The distance to the next band is the least at one k-point, among the states within 0.1 eV of the edge.", "A density-of-states mass is that of one band with both spins which would hold as many carriers.", "Spin–orbit coupling on its heavy atoms can change the masses markedly.", "The moments are held in their order, which a real crystal may have lost at 300 K. Another order, even of nearly the same energy, can halve or double a heavy mass.", "Values are capped at 50 mₑ. A heavier mass is only rough, and the interpolation's noise can make it far too light.", "r²SCAN puts europium's filled 4f states too high, so the holes here may be theirs where a real crystal's aren't.", "Coordinates of k are in the reciprocal axes of the conventional cell.", "The remaining notes are on the crystal's structure and ground state.", "r²SCAN can make the volume of a compound of divalent Eu 5% too small.", "r²SCAN puts europium's filled 4f states too high, so the real gap may be much wider than r²SCAN's.", "r²SCAN can choose the wrong magnetic order, or give one to a crystal that really has none."], "caution": "Some of these results are doubtful; see the notes after them.", "values": {"electron_mass_mₑ": 0.35, "electron_masses_by_direction_mₑ": {"in the ab plane": 0.32, "along c": 0.45}, "electron_density_of_states_mass_mₑ": 0.22, "effective_density_of_conduction_states_at_300_K_per_cm3": 2.6e+18, "conduction_bottom_at": "Γ", "distance_to_the_next_conduction_band_of_its_spin_eV": 0.43, "distance_to_the_conduction_bottom_of_the_other_spin_eV": 0.19, "hole_mass_mₑ": "over 50", "hole_masses_by_direction_mₑ": {"in the ab plane": 47, "along c": "over 50"}, "hole_density_of_states_mass_mₑ": 29, "effective_density_of_valence_states_at_300_K_per_cm3": 3.8e+21, "valence_top_at": "A", "distance_to_the_next_valence_band_of_its_spin_eV": 0.0, "distance_to_the_valence_top_of_the_other_spin_eV": 1.55}, "structure": {"cell": {"a": 3.916, "c": 8.632}, "sites": [["Sr", "1a", 0, 0, 0], ["Eu", "1b", 0.5, 0.5, 0.3441], ["Cu", "2c", 0.5, 0, 0.6655], ["S", "1a", 0, 0, 0.5039], ["S", "1b", 0.5, 0.5, 0.8285], ["F", "2c", 0.5, 0, 0.1704]], "relaxed_in": "r²SCAN", "starting_structure": "a calculated one from the Open Quantum Materials Database"}, "ground_state": {"method": "r²SCAN", "program": "dft", "energy_above_hull_meV_per_atom": 38, "magnetic_order": "ferromagnetic", "kind_of_order_is_decided_in_this_method": false}, "notes_on_the_results": {"notes": ["Holes, whose edge lies at A: 46.8 mₑ in the ab plane and 1400 along c, with a harmonic mean of 69. Their density-of-states mass, that of one band with both spins which would hold as many carriers as all their valleys do, is 28.6 mₑ. At the edge's own wavevector, the next band of its spin lies 0.11 eV lower. Among the states within 0.1 eV of the edge, that vertical distance falls to zero. The other spin's edge lies about 1.55 eV lower.", "HSE06 puts the valence top near k = (0.25, 0.25, 0), so the holes' masses may differ from these.", "The gap of these bands, 0.43 eV, is well under HSE06's, 2.28, so their edges may be other states than the real ones, or have other shapes.", "The remaining notes are on the crystal's structure and ground state.", "The magnetic order is undecided, since the lowest states are too close to rank with confidence.", "The gap depends on the order: in r²SCAN and on the same k-points, another state, with opposed spins and no net moment, has a gap that is 0.08 eV wider."]}, "run_times": {"this_property": ["r²SCAN single point with band energies, 4 runs (8 atoms, 392 k-points, spin-polarised): from 46 s (bands at 1 k-point) to 53 s (bands at 46 k-points) on 4 vCPUs (Intel Xeon), summing to 3.3 min.", "r²SCAN single point with band energies, 3 runs (8 atoms, 392 k-points, spin-polarised): from 26 s (bands at 92 k-points) to 46 s (bands at 320 k-points) on 16 vCPUs (Intel Xeon), summing to 1.7 min.", "BoltzTraP2, band interpolation and Boltzmann transport (8 atoms, 9 bands, 194 irreducible k-points): 14 s on 4 vCPUs (Intel Xeon).", "Together these used 42 vCPU-minutes."]}}